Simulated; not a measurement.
{"formula": "ScPd3", "space_group": "Pm-3m", "property": "phonon-limited electrical resistivity", "method": {"name": "Harmonic phonons and their coupling to the electrons by linear response in r²SCAN, without spin–orbit coupling, and then the Boltzmann equation, whose result our own script scales to the converged plasma energy", "program": "dft", "known_error": "In our tests it gave 0.35 to 1.6 times the measured resistivities of 37 compounds, and typically 0.85 times."}, "notes": ["The mesh of phonons stands for a supercell 12 Å wide. The electrons' smearing of 0.4 eV, with which the phonons were calculated, can hide a weak charge-density wave. For the sums over the Fermi surface, the phonons and their coupling were interpolated onto a much denser mesh.", "The wire is a square one along an edge of the cubic cell, whose walls scatter every electron diffusely. Wires in other directions may differ: in our two tests on cubic metals, they gave up to 7% more in NiAl, and about twice as much in ReO₃.", "In our tests on 20 superconductors, λ in r²SCAN was typically 1.5 times the value inferred from experiment."], "caution": "Some of these results are doubtful; see the notes after them.", "values": {"resistivity_300K_microohm_cm": 11, "resistivity_rise_300K_percent_per_K": 0.36, "resistivity_77K_microohm_cm": 1.9, "resistivity_of_8nm_wire_along_best_of_three_axes_300K_microohm_cm": 21, "current_weighted_mean_free_path_300K_nm": 16, "drude_lifetime_300K_fs": 18, "electronic_thermal_conductivity_by_wiedemann_franz_300K_W_per_m_K": 66, "plasma_energy_eV": 4.9, "root_mean_square_fermi_speed_1e6_m_per_s": 0.48, "states_of_both_spins_at_fermi_level_per_eV_per_atom": 0.62, "electron_phonon_coupling_lambda": 0.25, "transport_electron_phonon_coupling": 0.26, "phonon_energy_below_which_half_of_the_transport_coupling_lies_meV": 15, "phonon_energy_below_which_half_of_the_resistivity_at_77K_lies_meV": 13}, "structure": {"cell": {"a": 3.974}, "sites": [["Sc", "1a", 0, 0, 0], ["Pd", "3c", 0, 0.5, 0.5]], "relaxed_in": "r²SCAN", "starting_structure": "a measured one from the Crystallography Open Database"}, "ground_state": {"method": "r²SCAN", "program": "dft", "energy_above_hull_meV_per_atom": 0, "magnetic_order": "none"}, "notes_on_the_results": {"notes": ["In μΩ cm, the resistivity is 1207 times the transport coupling, λ_tr, over the square of the plasma energy in eV, times 0.97 for how fully 300 K excites the phonons, and times 0.87 for the rest: the current favours the states that scatter least, and the bands change within kT of the Fermi level. The rise with temperature and the value at 77 K are by Ziman's formula, which at 77 K lay 10 to 80% above the full Boltzmann equation in our tests.", "The mean free path isn't scaled to the converged plasma energy, and its convergence with the mesh for the Fermi surface wasn't checked. With an eighth of the points on the mesh for the Fermi surface, the resistivity comes out within 1%, and the wire's differs by under 1%. The full mesh's density of states is within 3% of the converged one. The phonons' own mesh wasn't refined. The phonons were calculated directly at none of the wavevectors that would double the primitive cell, so an instability there could be missed."]}, "run_times": {"this_property": ["r²SCAN single point (4 atoms, 128 k-points): 5 s on 4 vCPUs (Intel Xeon).", "r²SCAN relaxation, 2 runs (4 atoms, 4 steps): 9 s (686 k-points) and 21 s (3,456 k-points) on 4 vCPUs (Intel Xeon).", "r²SCAN DFPT electron–phonon coupling with its ground state, Boltzmann resistivity and Eliashberg equations (4 atoms, 9×9×9 k-mesh, 3×3×3 q-mesh, 24×24×24 fine k- and q-mesh): 3.3 min on 16 vCPUs (Intel Xeon).", "Together these used 56 vCPU-minutes."]}}